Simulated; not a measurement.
{"formula": "TlYBi2O6", "space_group": "R3", "property": "Bader charges", "method": {"name": "r²SCAN, with Bader's analysis of the density", "program": "our DFT code", "known_error": "In our tests on over 100 crystals, our DFT code's and VASP's mean charges of an element differed by 0.01 e in the median, and by about 0.3 e at most, in perchlorates, where our DFT code's match a calculation with all the electrons."}, "notes": ["Sites are numbered by element in the order of the structure's list, and are given only where an element's atoms differ by 0.05 e or more.", "A Bader charge is not an oxidation state: in a salt it's usually smaller, and in an alloy it also counts how the atoms share the space.", "Our own script averages the atoms' charges, and gives any maximum of the density on a bond between two like atoms of a non-metal or metalloid to those atoms.", "The values leave out spin–orbit coupling.", "The remaining notes are on the crystal's structure and ground state.", "The gap in r²SCAN is typically 20 to 30% too narrow, by our tests."], "values": {"mean_charges_e": {"Tl": 1.59, "Y": 2.22, "Bi": 1.89, "O": -1.27}, "charges_of_unlike_sites_e": {"O1": -1.29, "O2": -1.24}, "mean_basin_volumes_Å3": {"Tl": 16.7, "Y": 12.9, "Bi": 19.9, "O": 14.6}}, "structure": {"cell": {"a": 6.032, "c": 14.956}, "sites": [["Tl", "3a", 0, 0, 0], ["Y", "3a", 0, 0, 0.4964], ["Bi", "3a", 0, 0, 0.2796], ["Bi", "3a", 0, 0, 0.7843], ["O", "9b", 0.0817, 0.7067, 0.5502], ["O", "9b", 0.0872, 0.3786, 0.0504]], "relaxed_in": "r²SCAN", "starting_structure": "a calculated one from the Alexandria database"}, "ground_state": {"method": "r²SCAN", "program": "our DFT code", "energy_above_hull_meV_per_atom": 62, "magnetic_order": "none"}, "run_times": {"this_property": ["Our DFT code, r²SCAN single point with Bader charges (10 atoms, 6×6×6 k-mesh): 9 s on 4 vCPUs (AMD EPYC)."]}}